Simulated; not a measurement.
{"formula": "CsGaO2", "space_group": "Pbca", "property": "spin–orbit splittings at the band edges", "method": {"name": "r²SCAN with spin–orbit coupling", "program": "dft", "known_error": "In our tests on 11 semiconductors with no atom heavier than tellurium, r²SCAN's split-off energies were typically 5% under the measured ones (in Carrier and Wei, arXiv:cond-mat/0403409), while its gaps are usually too narrow, and its spin splittings have had only one test against measurement (Sakano et al., arXiv:1205.3005)."}, "notes": ["The bands, and so the gap, were made self-consistent with spin–orbit coupling, with no atom moved.", "The crystal has an inversion, which with time reversal keeps every level twofold, so no band's spins are split.", "Coordinates of k are in the reciprocal axes of the conventional cell.", "The remaining notes are on the crystal's structure and ground state.", "The gap in r²SCAN is typically 20 to 30% too narrow, by our tests."], "caution": "The crystal's structure or ground state is in some doubt; see the notes after the results.", "values": {"r²SCAN_gap_without_the_coupling_eV": 3.96, "r²SCAN_gap_with_the_coupling_eV": 3.96, "valence_top_at": "near k = (0.17, 0, 0)", "conduction_bottom_at": "Γ", "valence_spin_splitting_meV": 0, "valence_spin_splitting_coefficient_α_eV_Å": 0, "conduction_spin_splitting_meV": 0, "conduction_spin_splitting_coefficient_α_eV_Å": 0}, "structure": {"cell": {"a": 5.831, "b": 11.713, "c": 16.663}, "sites": [["Cs", "8c", 0.2102, 0.2436, 0.1871], ["Cs", "8c", 0.2489, 0.0074, 0.5627], ["Ga", "8c", 0.2235, 0.2437, 0.4373], ["Ga", "8c", 0.2466, 0.0041, 0.8121], ["O", "8c", 0.0386, 0.5119, 0.2292], ["O", "8c", 0.0593, 0.7242, 0.0146], ["O", "8c", 0.1979, 0.6069, 0.3889], ["O", "8c", 0.2066, 0.1455, 0.859]], "relaxed_in": "r²SCAN", "starting_structure": "a calculated one from the Materials Cloud three-dimensional crystals database, as copied in the data set Massive Atomic Diversity"}, "ground_state": {"method": "r²SCAN", "program": "dft", "energy_above_hull_meV_per_atom": 12, "magnetic_order": "none"}, "notes_on_the_results": {"notes": ["Without the coupling, neither edge is a threefold level that lies clear of the other bands, so no split-off energy is given.", "The remaining notes are on the crystal's structure and ground state.", "The crystal lies 12 meV per atom above another structure of this formula, one built by analogy with a form of CsCoO₂, in space group Cmce."]}, "run_times": {"this_property": ["r²SCAN+SOC single point with band energies (64 atoms, 8 k-points, with a search for the band edges over many further k-points): 2.0 min on 16 vCPUs (Intel Xeon)."]}}